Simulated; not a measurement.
{"formula": "La2AgSi3", "space_group": "Fmmm", "property": "Bader charges", "method": {"name": "r²SCAN, with Bader's analysis of the density", "program": "our DFT code", "known_error": "In our tests on over 100 crystals, our DFT code's and VASP's mean charges of an element differed by 0.01 e in the median, and by about 0.3 e at most, in perchlorates, where our DFT code's match a calculation with all the electrons."}, "notes": ["A Bader charge is not an oxidation state: in a salt it's usually smaller, and in an alloy it also counts how the atoms share the space.", "Our own script averages the atoms' charges, and gives any maximum of the density on a bond between two like atoms of a non-metal or metalloid to those atoms.", "Electrons between the atoms, as in an electride, count as an atom's unless the density has a maximum there."], "caution": "The crystal's structure or ground state is in some doubt; see the notes after the results.", "values": {"mean_charges_e": {"La": 1.47, "Ag": -0.81, "Si": -0.71}, "mean_basin_volumes_Å3": {"La": 23.0, "Ag": 23.1, "Si": 22.2}}, "structure": {"cell": {"a": 8.413, "b": 8.891, "c": 14.522}, "sites": [["La", "8f", 0.25, 0.25, 0.25], ["La", "8h", 0, 0.2428, 0], ["Ag", "8i", 0, 0, 0.3346], ["Si", "8i", 0, 0, 0.1637], ["Si", "16n", 0.2448, 0, 0.0816]], "relaxed_in": "r²SCAN", "starting_structure": "a calculated one from the Open Quantum Materials Database"}, "ground_state": {"method": "r²SCAN", "program": "our DFT code", "energy_above_hull_meV_per_atom": 0, "magnetic_order": "none"}, "notes_on_the_results": {"notes": ["The remaining notes are on the crystal's structure and ground state.", "Only estimates put some other structures of this formula higher, so one may still be lower. They rest partly on a stored DFT result in our DFT code's r²SCAN+rVV10, shifted by a fit to the scale of our DFT code's r²SCAN, and partly on a structure that a learned potential relaxed, and DFT didn't."]}, "run_times": {"this_property": ["Our DFT code, r²SCAN single point with Bader charges (12 atoms, 360 k-points): 13 s on 16 vCPUs (AMD EPYC)."]}}